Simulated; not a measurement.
{"formula": "LaTeCl", "space_group": "Pnma", "property": "electric field gradients and quadrupole couplings", "method": {"name": "r²SCAN+rVV10", "program": "dft", "known_error": "In our tests on 74 crystals, 83 quadrupole couplings of various elements lay typically 10% from the measured ones, and within 25% four times in five, though small ones can be far off."}, "notes": ["The gradients are for atoms at rest. Vzz is the tensor's principal value of largest size. A coupling is the size of eQVzz/h, for the isotope's tabulated quadrupole moment Q (Stone, IAEA, INDC(NDS)-0833, 2021).", "Spin–orbit coupling is left out, which can move the gradients at and beside Te. In our tests it moved some heavy elements' by next to nothing, and Bi's in Bi₂Se₃ by over half.", "The remaining notes are on the crystal's structure and ground state.", "The gap in r²SCAN+rVV10 is typically 20 to 30% too narrow, by our tests.", "With spin–orbit coupling a gap in r²SCAN+rVV10 is usually too narrow, so it needn't be nearer the real one than the gap without."], "values": {"sites": {"La": {"Vzz_1e21_V_per_m2": 2.69, "asymmetry": 0.15, "isotope": "139La", "quadrupole_coupling_size_MHz": 13.4, "highest_NQR_line_MHz": 2.86}, "Te": {"Vzz_1e21_V_per_m2": -8.15, "asymmetry": 0.16}, "Cl": {"Vzz_1e21_V_per_m2": 3.3, "asymmetry": 0.24, "Vzz_axis": "at 49° to its shortest bond (to La)", "isotope": "35Cl", "quadrupole_coupling_size_MHz": 6.51, "highest_NQR_line_MHz": 3.29}}}, "structure": {"cell": {"a": 7.963, "b": 4.523, "c": 9.409}, "sites": [["La", "4c", 0.2379, 0.25, 0.1311], ["Te", "4c", 0.4621, 0.25, 0.8311], ["Cl", "4c", 0.3649, 0.25, 0.4404]], "relaxed_in": "r²SCAN+rVV10", "starting_structure": "a calculated one from the Materials Project"}, "ground_state": {"method": "r²SCAN+rVV10", "program": "dft", "energy_above_hull_meV_per_atom": 0, "magnetic_order": "none"}, "notes_on_the_results": {"notes": ["By Löwdin's projections, Cl's p orbital along the axis of Vzz holds 1.77 electrons, and the two across it 1.82 each on average. These counts move charge from anions to cations, so they compare only between sites with like neighbours, and to about 0.03 electron. In our tests an imbalance of under 0.2 electron followed the gradient poorly."]}, "run_times": {"this_property": ["r²SCAN+rVV10 single point with electric field gradients (12 atoms, 108 k-points): 22 s on 4 vCPUs (AMD EPYC).", "r²SCAN+rVV10 single point (12 atoms, 108 k-points): 35 s on 4 vCPUs (AMD EPYC).", "Together these used 3.8 vCPU-minutes."]}}